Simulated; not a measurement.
{"conductor": "VSi2 (C40)", "space_group": "P6_222 (180)", "shape": "a free-standing (10-11) film with both faces ending in Si that, as cut, lies 0.60 Å above the next layer, of Si", "atoms_in_the_bare_cut's_repeat": "V3Si8", "nominal_thickness_nm_at_r²SCAN's_lattice": 0.41, "series": ["The (10-11) films of VSi2 (C40) with both faces ending in Si that, as cut, lies 0.60 Å above the next layer, of Si"], "about": "The ballistic conductance counts the channels that are open along the current, with the atoms at rest. It's the most that this perfect periodic structure could pass, with ideal contacts, and isn't a resistivity: a real line conducts far less once it's longer than a mean free path, and roughness can scatter its surface's states most.", "method": "Plane-wave PAW DFT in VASP, in r²SCAN, PBEsol and RPBE, at 450 eV, with the datasets Si and V_pv, about 15 Å of vacuum and no dipole correction. The structure is r²SCAN's, and in PBEsol and RPBE it's scaled evenly to that method's own bulk volume, without being relaxed again. The self-consistent run, which gives the work function, has a Gaussian smearing of 0.06 eV, and k-points that span 60 Å or more. In its fixed potential we took the bands and their slopes at 656 k-points in r²SCAN, on a mesh that is 3 times as fine near the Fermi level. Our own script then continued each level linearly across its cell of that mesh, found the chemical potential at 300 K, and averaged the number of open channels over the electrons' energies. The bulk's values are calculated likewise, along the same direction. The nominal thickness is that of a layer that holds the conductor's atoms at the bulk's mean volume for an atom. The excess energy is at 0 K, over as much of the bulk crystal as its atoms make, with the rest as diamond Si. That is a lower bound, as the conductor may form a richer compound before it can stand beside that element. 1 fΩ m² is 10⁻¹⁵ Ω m², and one quantum is 77.5 µS.", "structure_found_by": "It's a flat cut through the crystal. It keeps r²SCAN's bulk lattice along its plane, in the shortest repeat. PBEsol relaxed all its atoms, both as cut and from a shaken start with no symmetry. The shaken one ended no lower, to within 5 meV, so r²SCAN then relaxed the other. Longer repeats and other packings weren't searched, so it needn't be the lowest form, and a real film might reconstruct or break up. r²SCAN's relaxation has 0.1 eV of smearing, and k-points that span 40 Å or more. With those it also tried a start with parallel moments and one with mixed signs. The cell is 0.103 eV lower with moments, so it was relaxed again with them, and the other methods start from those. Each method's final run also started from larger moments, whose state is taken, with no further relaxation, if it's over 3 meV lower. Another magnetic order may be lower still.", "tests": "Our sums gave free electrons' exact conductance within 1% in one, two and three dimensions, but they can miscount at a node or a small gap, usually upwards, unless the mesh there is very fine. Several metals' bulk conductances are within about 1% of those that a second code, our DFT code, gave by another method, and CoSi's and CuAl2's within 3%. A finer mesh moved most tested bulks' by at most about 1%. In seven films, of Cu, Ru, Mo, NiAl, MoP, CoSi and NbAs, a cutoff of 600 eV, 5 Å more vacuum, denser k-points or a finer mesh for the bands moved r²SCAN's conductance by at most 1.1%, its excess energy by 0.4% and its work function by 0.03 eV (0.7%). ", "lab_check": "The conductance hasn't been checked against measurements. The work functions missed our check, on 24 clean faces of ten elements, in films of 1.5 nm or more, against Derry, Kern and Worth's recommended values (as arXiv:1902.07811 quotes them). On average r²SCAN's were 0.28 eV (5.9%) off, PBEsol's 0.20 eV (4.2%) and RPBE's 0.41 eV (8.7%), mostly too low, where our mark was 5%. Their changes between faces were 38 to 43% off, against a mark of 35%, though about 89% had the right sign.", "doubts": ["Some of these results are doubtful; see the notes after them."], "results": {"r²SCAN": {"ballistic_conductance_along": {"[1-210]": {"in_quanta_of_2e2_over_h_per_nm_of_width": 2.3, "per_area_of_the_cross_section_per_fOhm_m2": 0.438, "the_bulk's_per_fOhm_m2": 0.408, "over_the_bulk's": 1.07, "quanta_with_the_chemical_potential_shifted_by_eV": {"-0.2": 1.45, "-0.1": 2.57, "+0.1": 1.67, "+0.2": 1.58}, "percent_in_the_up_spin": 41, "conductivity_over_the_bulk's_if_all_states_had_one_lifetime": 1.54}, "[11-2-3]": {"in_quanta_of_2e2_over_h_per_nm_of_width": 1.38, "per_area_of_the_cross_section_per_fOhm_m2": 0.262, "the_bulk's_per_fOhm_m2": 0.439, "over_the_bulk's": 0.597, "quanta_with_the_chemical_potential_shifted_by_eV": {"-0.2": 1.17, "-0.1": 1.64, "+0.1": 0.94, "+0.2": 0.923}, "percent_in_the_up_spin": 29, "conductivity_over_the_bulk's_if_all_states_had_one_lifetime": 0.385}}, "density_of_states_at_the_chemical_potential_per_eV_and_atom_of_the_conductor": 0.411, "the_bulk's_density_of_states": 0.635, "work_function_eV": 4.96, "excess_energy_eV_per_atom": 0.804, "excess_energy_per_nominal_surface_J_m2": 2.1, "moments_in_the_atoms'_spheres_muB": {"least": -0.03, "most": 1.36, "sum": 1.66}}, "PBEsol": {"lengths_scaled_by": 0.9987, "ballistic_conductance_along": {"[1-210]": {"in_quanta_of_2e2_over_h_per_nm_of_width": 1.86, "per_area_of_the_cross_section_per_fOhm_m2": 0.355, "the_bulk's_per_fOhm_m2": 0.43, "over_the_bulk's": 0.824, "quanta_with_the_chemical_potential_shifted_by_eV": {"-0.2": 2.23, "-0.1": 2.1, "+0.1": 1.92, "+0.2": 2.2}, "percent_in_the_up_spin": 50, "conductivity_over_the_bulk's_if_all_states_had_one_lifetime": 0.916}, "[11-2-3]": {"in_quanta_of_2e2_over_h_per_nm_of_width": 1.08, "per_area_of_the_cross_section_per_fOhm_m2": 0.206, "the_bulk's_per_fOhm_m2": 0.469, "over_the_bulk's": 0.438, "quanta_with_the_chemical_potential_shifted_by_eV": {"-0.2": 2.19, "-0.1": 1.64, "+0.1": 1.23, "+0.2": 1.55}, "percent_in_the_up_spin": 47, "conductivity_over_the_bulk's_if_all_states_had_one_lifetime": 0.179}}, "density_of_states_at_the_chemical_potential_per_eV_and_atom_of_the_conductor": 0.518, "the_bulk's_density_of_states": 0.719, "work_function_eV": 4.93, "excess_energy_eV_per_atom": 0.837, "excess_energy_per_nominal_surface_J_m2": 2.19, "moments_in_the_atoms'_spheres_muB": {"least": -0.01, "most": 0.82, "sum": 1.08}}, "RPBE": {"lengths_scaled_by": 1.0118, "ballistic_conductance_along": {"[1-210]": {"in_quanta_of_2e2_over_h_per_nm_of_width": 2.12, "per_area_of_the_cross_section_per_fOhm_m2": 0.399, "the_bulk's_per_fOhm_m2": 0.417, "over_the_bulk's": 0.957, "quanta_with_the_chemical_potential_shifted_by_eV": {"-0.2": 2.06, "-0.1": 2.1, "+0.1": 1.74, "+0.2": 2.13}, "percent_in_the_up_spin": 53, "conductivity_over_the_bulk's_if_all_states_had_one_lifetime": 1.21}, "[11-2-3]": {"in_quanta_of_2e2_over_h_per_nm_of_width": 1.16, "per_area_of_the_cross_section_per_fOhm_m2": 0.219, "the_bulk's_per_fOhm_m2": 0.448, "over_the_bulk's": 0.488, "quanta_with_the_chemical_potential_shifted_by_eV": {"-0.2": 2.11, "-0.1": 1.43, "+0.1": 0.878, "+0.2": 1.4}, "percent_in_the_up_spin": 46, "conductivity_over_the_bulk's_if_all_states_had_one_lifetime": 0.227}}, "density_of_states_at_the_chemical_potential_per_eV_and_atom_of_the_conductor": 0.527, "the_bulk's_density_of_states": 0.732, "work_function_eV": 4.8, "excess_energy_eV_per_atom": 0.704, "excess_energy_per_nominal_surface_J_m2": 1.8, "moments_in_the_atoms'_spheres_muB": {"least": -0.02, "most": 1.03, "sum": 1.25}}}, "agreement_on_the_conductance_per_area": {"[1-210]": {"range_across_methods_as_percent_of_their_mean": 21, "it_is": "above the bulk's in some methods, and below it in others"}, "[11-2-3]": {"range_across_methods_as_percent_of_their_mean": 25, "it_is": "below the bulk's in every method"}}, "inside_the_film": {"about": "In r²SCAN. The shares of the conductance along [1-210] weigh each state by its projections on the atoms' spheres, which favour d orbitals.", "layers": 9, "spacings_of_the_top_layers_in_the_bulk_and_here_A": [[0.028, 0.13], [0.57, 0.524], [0.521, 0.285]], "percent_of_the_conductance_by_layer_from_the_top": [["Si", 2.3], ["Si", 2.7], ["Si", 1.9], ["VSi", 30.9], ["V", 24.4], ["VSi", 30.9], ["Si", 1.9], ["Si", 2.7], ["Si", 2.3]]}, "structure_in_r²SCAN": {"repeat_A": [[4.5326, 0.0, 0.0], [2.2663, 7.4414, 0.0]], "currents'_directions": {"[1-210]": [1.0, 0.0, 0.0], "[11-2-3]": [0.291, -0.957, 0.0]}, "atoms_A": [["Si", 3.586, 9.662, 7.586], ["Si", 0.89, 4.695, 7.716], ["Si", 4.538, 7.073, 8.24], ["Si", 3.271, 4.029, 8.544], ["V", 1.276, 9.115, 8.505], ["V", 2.283, 6.266, 9.2], ["V", 1.276, 3.417, 9.895], ["Si", 3.271, 8.503, 9.856], ["Si", 0.006, 5.458, 10.16], ["Si", 0.89, 7.837, 10.684], ["Si", -0.947, 2.87, 10.814]], "their_moments_muB": [-0.01, 0.01, -0.03, -0.01, 0.19, 1.36, 0.19, -0.01, -0.03, 0.01, -0.01]}, "notes_on_the_results": {"doubts": ["It has moments in r²SCAN, unlike the bulk in these runs. r²SCAN tends to overestimate a metal's moments, so they may be too large or spurious.", "In PBEsol the conductance changes by over half within 0.1 eV of the chemical potential, so a small error in the levels would move it much."]}, "run_times": ["r²SCAN relaxation of a bulk crystal, in VASP, 4 runs (2 to 9 atoms): 14 to 182 s each on 16 vCPUs (AMD EPYC, Intel Xeon).", "r²SCAN bands of a bulk crystal, in VASP (9 atoms): 498 s on 32 vCPUs (AMD EPYC).", "PBEsol relaxation of a bulk crystal, in VASP, 4 runs (2 to 9 atoms): 5 to 96 s each on 16 vCPUs (AMD EPYC, Intel Xeon).", "PBEsol bands of a bulk crystal, in VASP (9 atoms): 171 s on 32 vCPUs (AMD EPYC).", "RPBE relaxation of a bulk crystal, in VASP, 4 runs (2 to 9 atoms): 10 to 122 s each on 16 vCPUs (AMD EPYC, Intel Xeon).", "RPBE bands of a bulk crystal, in VASP (9 atoms): 220 s on 32 vCPUs (AMD EPYC).", "PBEsol relaxation of a film, in VASP, 2 runs (11 atoms): 841 to 1,150 s each on 16 vCPUs (AMD EPYC, Intel Xeon).", "r²SCAN relaxation of a film, in VASP, 2 runs (11 atoms): 422 to 1,657 s each on 16 vCPUs (AMD EPYC).", "r²SCAN single point of a film, in VASP, 3 runs (11 atoms): 777 to 1,120 s each on 16 vCPUs (AMD EPYC).", "r²SCAN relaxation of a film, in VASP, which ended unfinished (11 atoms): 1,410 s on 16 vCPUs (AMD EPYC).", "r²SCAN bands of a film, in VASP (11 atoms): 11,530 s on 16 vCPUs (Intel Xeon).", "r²SCAN single point of a bulk crystal, in VASP, 2 runs (2 to 9 atoms): 27 to 3,686 s each on 16 vCPUs (AMD EPYC, Intel Xeon).", "PBEsol bands of a film, in VASP (11 atoms): 5,053 s on 16 vCPUs (Intel Xeon).", "PBEsol single point of a film, in VASP (11 atoms): 359 s on 16 vCPUs (Intel Xeon).", "PBEsol single point of a bulk crystal, in VASP, 2 runs (2 to 9 atoms): 9 to 938 s each on 16 vCPUs (AMD EPYC, Intel Xeon).", "RPBE bands of a film, in VASP (11 atoms): 4,890 s on 16 vCPUs (AMD EPYC).", "RPBE single point of a film, in VASP (11 atoms): 362 s on 16 vCPUs (AMD EPYC).", "RPBE single point of a bulk crystal, in VASP, 2 runs (2 to 9 atoms): 9 to 2,083 s each on 16 vCPUs (AMD EPYC, Intel Xeon)."]}